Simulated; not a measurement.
{"formula": "Hg2Ge2AsP3", "space_group": "C2", "property": "point defect", "of": {"defect": "O on P's site", "site": ["P", "4c", 0.2494, 0.2365, 0.282]}, "method": {"name": "HSE06 supercell at one k-point, with the atoms held where r²SCAN left them after a search in PBEsol, and corrected for its size", "program": "VASP 6.6.1, with our DFT code for the band gap and the permittivities, and pydefect 0.10.1 for the correction", "known_error": "Twenty donors' levels were 0.13 eV from measured ones on average, but the eight deeper than 0.1 eV were 0.3 off and the worst 1.2; those tests had no host whose gap r²SCAN closes."}, "notes": ["A shallow level's depth isn't the hybrid's own, since the model takes its mass and permittivity from the study in r²SCAN.", "The remaining notes are on the crystal's structure and ground state.", "The ground state's two gaps alone don't show whether spin–orbit coupling has inverted the bands."], "caution": "Some of these results are doubtful; see the notes after them.", "structure": {"cell": {"a": 12.421, "b": 5.773, "c": 5.803, "beta": 117.37}, "sites": [["Hg", "4c", 0.1303, 0, 0.8684], ["Ge", "4c", 0.1263, 0.4854, 0.38], ["As", "2a", 0, 0.7164, 0], ["P", "2b", 0, 0.2701, 0.5], ["P", "4c", 0.2494, 0.2365, 0.282]], "relaxed_in": "r²SCAN", "starting_structure": "a calculated one from the Open Quantum Materials Database"}, "values": {"host_band_gap_eV": 0.49, "stable_charges": [1, 0], "transition_levels": [{"charges": "+1/0", "above_valence_band_eV": 0.49, "below_conduction_band_eV": 0.0, "kind": "shallow donor"}]}, "ground_state": {"method": "r²SCAN", "program": "our DFT code", "energy_above_hull_meV_per_atom": 22, "magnetic_order": "none"}, "notes_on_the_results": {"notes": ["Charges from +1 to −3 were calculated, in a supercell of 48 atoms whose images lie 10.7 Å apart. There, at one mean-value k-point, away from Γ, VASP relaxed 20 defect structures with PBEsol, and then, with r²SCAN, the best at each charge that the defect held. A relaxation stops, often at its first step in the second functional, once it is predicted to gain under 4 meV more in the first or 8 meV in the second, and that gain is counted. One that runs out of steps may have up to 50 meV left. The size correction (after Kumagai and Oba) uses a static permittivity of 19 to 21 by axis, from our DFT code's perturbation theory with r²SCAN. That functional gives this crystal a direct gap of only 0.09 eV, so the permittivity is a rough one, from a coarse k-mesh that avoids the points of high symmetry. Of two sites it is on the one that is lowest at a charge of +1, by 0.01 eV in PBEsol. Its other charges were started only there, and on another site its levels may differ.", "VASP then ran HSE06 on two of the defect's structures and on the perfect cell, with the atoms held. Those are the states that were stable in r²SCAN or might become so, and the hybrid hasn't tested any other charge. The valence-band top is the perfect cell's highest level, moved by r²SCAN's step from its k-point to the true top, and the gap of 0.5 eV is HSE06's by our DFT code. Spin–orbit coupling is left out, and may narrow that gap by up to a few tenths of an eV.", "As the Fermi level rises through the gap, the defect's charge goes from +1 to 0. (+1/0) is shallow: no deeper state of its electron was found, and a hydrogen-like model with a calculated band mass of 0.056 free-electron masses binds it by under 0.01 eV. No negative state was found to be stable in the gap.", "Counting from the valence-band top, the study from r²SCAN's energies, in the same gap, has (+1/0) shallow, under 0.01 eV from the conduction-band bottom by a hydrogen-like model.", "At a charge of +1, it has 2 Ge at 1.86 Å, where P had 2 Ge at 2.35 Å and 2 Hg at 2.56 Å (of which 2 Hg are now 3.42 Å away), and lies 0.6 Å off the site.", "With so narrow a gap in r²SCAN the bands are far from parabolic, so the band mass is rough, and so is a shallow level's depth. Only the nearest neighbours are listed, so longer bonds may be left out.", "The remaining notes are on the crystal's structure and ground state.", "In r²SCAN, a gap as narrow as this crystal's is often half the real one, or less."]}, "run_times": {"this_property": ["Our DFT code, r²SCAN single point (8 atoms, 48 k-points): 9 s on 4 vCPUs (Intel Xeon Platinum 8488C).", "Our DFT code, HSE06 single point (8 atoms, 75 k-points): 58 s on 16 vCPUs (AMD EPYC).", "Our DFT code, HSE06 single point with band energies (8 atoms, 75 k-points, bands at 5 k-points): 1.8 min on 16 vCPUs (AMD EPYC).", "Our DFT code, r²SCAN single point with band energies (8 atoms, 5×5×5 k-mesh, bands at 4 k-points): 12 s on 4 vCPUs (AMD EPYC).", "Our DFT code, r²SCAN DFPT permittivity and Born charges with their ground state (8 atoms, 50 k-points): 1.9 min on 16 vCPUs (AMD EPYC).", "Our DFT code, r²SCAN DFPT Γ-point phonons with their ground state (8 atoms, 50 k-points): 11 min on 16 vCPUs (AMD EPYC).", "pydefect, finite-size charge corrections, 23 runs: 2 to 3 s each on 4 vCPUs (AMD EPYC), summing to 54 s.", "Its runs, timed or not, include those on the perfect crystal, and the semilocal search for the defect's structures."]}}